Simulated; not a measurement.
{"formula": "Rb2CaEuSb2", "space_group": "P-4m2", "property": "refractive index and optical absorption", "method": {"name": "r²SCAN+rVV10 by independent particles, moved to HSE06's gap, without excitons, local fields, phonons or spin–orbit coupling", "program": "dft", "known_error": "In our test on PbTe, whose gap spin–orbit coupling nearly closes, this method falsely made it a solar cell of 28% efficiency."}, "notes": ["Spin–orbit coupling, which is left out, may change the gap and this spectrum.", "The onsets share the error of HSE06's gap. In our tests on three rock-salt chalcogenides of divalent europium, HSE06's gap was 1 to 1.5 eV narrower than the measured one, and we have no test on its other compounds.", "The remaining notes are on the crystal's structure and ground state.", "r²SCAN can make the volume of a compound of divalent Eu 5% too small.", "r²SCAN puts europium's filled 4f states too high, so the real gap may be much wider than r²SCAN's.", "The ground state's two gaps alone don't show whether spin–orbit coupling has inverted the bands.", "With spin–orbit coupling a gap in r²SCAN+rVV10 is usually too narrow, unless the bands are inverted, so it needn't be nearer the real one than the gap without.", "r²SCAN+rVV10 can choose the wrong magnetic order, or give one to a crystal that really has none."], "caution": "Some of these results are doubtful; see the notes after them.", "values": {"refractive_index_at_long_wavelengths": 2.29, "electronic_permittivity": 5.24, "refractive_index_at_589_nm": 2.61, "refractive_index_at_589_nm_by_polarisation": {"across c": 2.65, "along c": 2.54}, "birefringence_at_long_wavelengths": 0.043, "birefringence_at_589_nm": 0.108, "abbe_number": null, "onset_of_direct_absorption_at_1_per_μm_eV": 2.0, "onset_above_band_gap_eV": 0.08, "onset_of_direct_absorption_at_10_per_μm_eV": 3.68, "direct_absorption_at_589_nm_per_μm": 3.5, "efficiency_of_an_ideal_solar_cell_0.5_μm_thick_by_direct_absorption_percent": 21.5}, "structure": {"cell": {"a": 5.425, "c": 8.496}, "sites": [["Rb", "2g", 0, 0.5, 0.3666], ["Ca", "1a", 0, 0, 0], ["Eu", "1b", 0.5, 0.5, 0], ["Sb", "2g", 0, 0.5, 0.7996]], "relaxed_in": "r²SCAN+rVV10", "starting_structure": "a calculated one from the Open Quantum Materials Database"}, "ground_state": {"method": "r²SCAN+rVV10", "program": "dft", "energy_above_hull_meV_per_atom": 13, "magnetic_order": "antiferromagnetic"}, "notes_on_the_results": {"notes": ["Spin–orbit coupling takes much of r²SCAN+rVV10's gap, so this spectrum, which lacks it, may be far from the real one.", "Every transition is moved up by 1.47 eV, which makes the least direct gap 1.98 eV, as in HSE06. The band gap in HSE06 is 1.91 eV, and without phonons nothing is absorbed between the two.", "The transition across r²SCAN+rVV10's least direct gap is weak: its Kane energy 2|p|²/m is 0.05 eV, as a mean over polarisations (0.05 across c and 0.07 along c). Several states lie at each end, and the Kane energy is summed over those at one end. The first transition at that point whose mean Kane energy is 1 eV or more lies 1.41 eV higher.", "The polarisations' onsets lie close together: their spread, from where one reaches 1 per μm to where all do, is 0.01 eV.", "Up to 9 eV, the mean ε₂, smoothed by 0.1 eV, has peaks of 1.7 at 2.5 eV, 11 at 4.8 eV and 2.5 at 8.3 eV.", "Light of 589 nm lies above the direct gap, so the index there is the real part of a complex one, which we haven't tested and which can change fast with the wavelength. The mean index doesn't rise from 656 nm to 486, where it is 2.53 and 2.46, so it has no Abbe number.", "Sunlight (AM1.5G) offers 16.7 mA/cm² above the band gap of 1.91 eV, of which a film 500 nm thick on a mirror, with no reflection at its front, absorbs 14.5 by direct transitions. With only the radiative loss of a perfect absorber with that gap, a film's efficiency would be 21.5%. That is as uncertain as the absorption near the edge.", "The shift exceeds the gap that it corrects, so the strength of the absorption near the edge is uncertain. Where that absorption is strong, the index is uncertain too, even at long wavelengths. In a magnet one shift for all transitions is crude, and those within an ion's own shell, which colour many such crystals, are missing. If p, d or f levels of Sb form a band edge, spin–orbit coupling mixes them, which can brighten a weak or forbidden transition, though not one that parity forbids. r²SCAN+rVV10 misplaces the f levels of Eu, so the transitions from or to them are unreliable."]}, "run_times": {"this_property": ["HSE06 single point with band energies (12 atoms, 16 k-points, bands at 3 k-points, spin-polarised): 30 s on 16 vCPUs (AMD EPYC).", "r²SCAN+rVV10 single point with independent-particle optics (12 atoms, 75 k-points, 192 bands, k·p interpolation between the k-points, spin-polarised): 60 s on 16 vCPUs (Intel Xeon).", "r²SCAN+rVV10 single point with independent-particle optics (12 atoms, 75 k-points, 1 k-point for the optics, 56 empty bands, spin-polarised): 56 s on 16 vCPUs (AMD EPYC).", "Together these used 39 vCPU-minutes."]}}